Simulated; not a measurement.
{"formula": "Ba3RhO5", "space_group": "P4/mbm", "property": "magnetic ground state among collinear orders", "method": {"name": "r²SCAN", "program": "dft", "known_error": "On insulators without a U in our tests, it told rightly whether a magnet has a net moment or is an antiferromagnet in 124 of 135, missed measured ordered moments by 0.4 μB on average, and gave an order to 9 of 22 that really have none. Its competing phases and elements may have used any of our builds. Put on one zero, their energies agreed within 0.13 meV per atom in nine of ten, but about one magnetic run in fifty ended in another state."}, "notes": ["The moments are spins alone, and a site's is that within a sphere whose radius is about 0.4 of its atom's shortest bond. That holds only a third to three quarters of a 4d or 5d ion's spin.", "A label such as O1 counts that element's sites, in the structure's order."], "caution": "Some of these results are doubtful; see the notes after them.", "values": {"magnetic_order": "ferromagnetic", "kind_of_order_is_decided_in_this_method": true, "net_moment_μB_per_formula_unit": 3.0, "magnetisation_T": 0.22, "site_moments_μB": {"Rh": 1.3, "O1": 0.13, "O2": 0.27}, "list_of_orders": [{"order": "parallel spins", "energy_meV_per_magnetic_atom": 0}, {"order": "spins opposed in none of the Rh–Rh pairs at 5.09 Å, all at 6.21 Å and none at 7.20 Å", "energy_meV_per_magnetic_atom": 3.6}, {"order": "spins opposed in 1/4 of the Rh–Rh pairs at 5.09 Å, all at 6.21 Å and half at 7.20 Å", "energy_meV_per_magnetic_atom": 5.2}, {"order": "spins opposed in half of the Rh–Rh pairs at 5.09 Å, all at 6.21 Å and half at 7.20 Å", "energy_meV_per_magnetic_atom": 6.1}, {"order": "spins opposed in all of the Rh–Rh pairs at 5.09 Å, all at 6.21 Å and none at 7.20 Å", "energy_meV_per_magnetic_atom": 8.0}]}, "structure": {"cell": {"a": 7.203, "c": 6.214}, "sites": [["Ba", "2a", 0, 0, 0], ["Ba", "4h", 0.1747, 0.6747, 0.5], ["Rh", "2d", 0, 0.5, 0], ["O", "2b", 0, 0, 0.5], ["O", "8k", 0.3668, 0.8668, 0.2126]], "relaxed_in": "r²SCAN", "starting_structure": "a calculated one from the Alexandria database"}, "ground_state": {"method": "r²SCAN", "program": "dft", "energy_above_hull_meV_per_atom": 74}, "notes_on_the_results": {"notes": ["By their coarse meshes of k-points, the list's energies can be several meV off.", "This is the lowest state found from ten collinear starts. The list's distances and energies, per Rh, are from rougher runs with fewer k-points, on the structure relaxed from parallel spins. With the full k-points, and relaxed only where that promised a gain, the best other state lies 4.1 meV per Rh higher. The list leaves out further states, from +6.5 up.", "Without a U, the gap in r²SCAN of a compound with moments on an open d shell can be several times too narrow.", "The ground state leaves out spin–orbit coupling, which is strong on Rh, and can change or remove the moments, and with them the order and any gap."]}}